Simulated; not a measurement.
{"property": "how strain changes a hop's barrier", "host": "α-Al2O3", "formula": "Al2O3", "defect": "an interstitial Cu", "symbol": "Cu_i", "method": "Plane-wave PAW DFT, in a supercell of 190 sites with one k-point away from Γ, Gaussian smearing of 0.01 eV and no symmetry, at 0 K and without vibrations, dispersion or spin–orbit coupling. The starts are the lowest form and the highest saddle of the lowest path for long-range travel that a search with elastic bands had found in r²SCAN, without strain and with an older build. r²SCAN relaxed the atoms to 0.005 eV/Å without strain, and to 0.01 at each strain of the series. The saddle, to twice those forces, came from a minimum-mode search that tested its curvature and order once but not its ends, and was mostly followed by relaxations across that mode and our own Newton steps along it. HSE06 and PBEsol each moved the atoms again, without strain. Each method has its own lattice and elastic constants, and its cutoff's middle is 570 eV in r²SCAN, 510 eV in HSE06 and 510 eV in PBEsol. Each relaxed cell was searched for lower electronic states. A strained one starts from the unstrained structure and magnetic order, so another form may come lower under strain. Dipoles come from the stress less the perfect supercell's, averaged over the defect's own symmetry. Charged formation energies have Kumagai and Oba's correction, with r²SCAN's static permittivity and its slope in the strain. Their dipoles take the band edge's own slope, in place of the program's estimated offset. A barrier is a plain difference of energies.", "known_error": "This kind missed its check against measurements. The main methods missed five measured migration volumes, all small, by 93% of their mean size on average. Only one was in a host with a gap, germanium, where r²SCAN has the right sign but over twice the size. No saddle's anisotropy was checked. A migration volume can depend on the supercell's size, mostly in oxides and Ge. In r²SCAN a larger supercell changed 13 of 77 migration volumes by over 10% and 0.5 Å³, with a median of 19% among those. Ten of them were among the 32 in oxides, and two among the five in Ge.", "definitions": "Strain and stress are positive in tension. The conventional cell's a lies along x and its b in the plane of x and y, and tensors are listed as xx, yy, zz, yz, xz and xy. The elastic dipole is minus the formation energy's slope in the strain, with the atoms' chemical potentials fixed. The relaxation volume is that energy's slope in the pressure, where 1 Å³ is 6.24 meV/GPa. It's the crystal's change of volume at a fixed number of sites. An atom's listed neighbours are only its nearest, and may leave out bonds that are over about a tenth longer. A charged defect's values depend on where its electrons go, and have the Fermi level tied to the valence band's top unless they name the conduction band. Where a strain splits either edge, dipoles and slopes take its mean. The barrier is the saddle's energy over the lowest form's, which needn't lie beside it, and leaves out the defect's formation. The migration dipole is the saddle's less the mean over the lowest form's orientations, and a positive migration volume means that pressure raises the barrier. Under biaxial strain the crystal is a film on the named plane with a free face, and under uniaxial stress a bar along the named direction with free sides, both by linear elasticity. Slopes are for the printed orientation under each equivalent plane or direction. The series takes at each sign the one that lowers the energy most, as if the defect could turn, and does so for the form and the saddle separately, so it gives the easiest copy of this hop, which needn't be enough for long-range travel. The barrier's slopes hold only while a strain splits the lowest form's orientations by less than kT.", "notes": ["This charge needn't be the stable one at a given Fermi level.", "Without strain, one such path runs only within one plane, or any equivalent one, and the search found none as low that spreads further."], "host_crystal": {"space_group": "R-3c", "a_b_c_Å": {"r²SCAN": [4.759, 4.759, 12.996], "HSE06": [4.753, 4.753, 12.98], "PBEsol": [4.774, 4.774, 13.014]}, "volume_per_atom_Å3": {"r²SCAN": 8.5, "HSE06": 8.46, "PBEsol": 8.56}, "bulk_modulus_GPa": {"r²SCAN": 255, "HSE06": 258, "PBEsol": 242}, "elastic_constants_in_r²SCAN_GPa": {"C11": 499, "C12": 162, "C13": 119, "C14": 22, "C24": -22, "C33": 503, "C44": 150, "C56": 22, "C66": 168}, "band_gap_eV": {"r²SCAN": 7.15, "HSE06": 8.17, "PBEsol": 6.04}, "gap_under_pressure_meV_per_GPa": {"r²SCAN": 49.6, "HSE06": 51.3, "PBEsol": 49.4}}, "lowest_form": {"charge": 1, "net_spin_μB": 0, "structure_in_r²SCAN": {"point_group_within_0.1_Å": "-3", "in_words": "One Cu lies between the sites, with 6 O at 2.06 Å and 2 Al at 2.18 Å.", "nearest_atoms_Å": ["Cu 0.00 0.00 0.00", "O -0.92 1.44 1.15", "O 0.79 1.52 -1.15", "O -1.71 -0.08 -1.15", "O -0.78 -1.52 1.15", "O 1.71 0.08 1.15", "O 0.92 -1.44 -1.15", "Al 0.00 0.00 2.18", "Al 0.00 0.00 -2.18"]}, "Bader_charges_and_volumes_in_r²SCAN": "Cu +0.55 e and 8.4 Å³; the perfect host's Al +2.60 e and 3.1 Å³; the perfect host's O -1.73 e and 12.1 Å³", "elastic_dipole_eV": {"r²SCAN": [11.5, 11.5, 28.3, 0.0, 0.0, 0.0], "HSE06": [11.1, 11.1, 28.3, 0.0, 0.0, 0.0], "PBEsol": [10.7, 10.7, 27.5, 0.0, 0.0, 0.0]}, "relaxation_volume_Å3": {"r²SCAN": 11.0, "HSE06": 10.7, "PBEsol": 11.1}, "relaxation_volume_with_the_Fermi_level_at_the_conduction_band_Å3": {"r²SCAN": 18.9, "HSE06": 19.0, "PBEsol": 19.0}}, "saddle": {"charge": 1, "net_spin_μB": 0, "structure_in_r²SCAN": {"point_group_within_0.1_Å": "1", "in_words": "One Cu lies between the sites, with 2 O at 1.90 Å, 2 O at 2.06 to 2.10 Å, 2 Al at 2.22 to 2.25 Å and 3 Al at 2.62 to 2.75 Å. One Al lies between the sites, with 3 O at 1.71 to 1.75 Å. A site of Al, which in the perfect crystal has 6 neighbours at a mean 1.91 Å, is empty, with 5 O at 1.93 to 2.05 Å and 1 O at 2.26 Å from its middle. The host's other largest moves are O by 0.33 Å.", "nearest_atoms_Å": ["Cu -1.38 -0.76 0.52", "Al 0.76 0.39 -0.77", "O 1.57 1.89 -0.59", "O 1.38 -1.21 -0.59", "O -0.98 0.54 -0.81", "O -0.06 -1.10 1.84", "O 2.13 0.35 1.62", "O -0.16 1.65 1.64", "O -2.69 0.41 1.59", "O -0.86 -2.42 -0.65", "Al -1.76 -1.07 2.68", "Al -1.84 -1.06 -1.67", "Al -1.72 1.83 0.78", "Al 0.67 -2.41 0.81"]}, "Bader_charges_and_volumes_in_r²SCAN": "Cu +0.55 e and 8.9 Å³; Al +2.58 e and 3.6 Å³", "elastic_dipole_eV": {"r²SCAN": [14.3, 22.7, 34.0, -1.1, 1.4, -1.0], "HSE06": [14.2, 22.1, 34.1, -0.9, 1.3, -0.8], "PBEsol": [13.2, 21.2, 32.2, -1.2, 1.2, -1.0]}, "relaxation_volume_Å3": {"r²SCAN": 15.1, "HSE06": 14.8, "PBEsol": 15.0}, "relaxation_volume_with_the_Fermi_level_at_the_conduction_band_Å3": {"r²SCAN": 23.0, "HSE06": 23.0, "PBEsol": 22.9}}, "hop": {"largest_moves_between_its_ends": "Cu by (-2.4, -1.3, -0.2) Å and Al by (0.1, 0.0, 1.8) Å", "barrier_eV": {"r²SCAN": 1.87, "HSE06": 1.89, "PBEsol": 1.75}, "migration_dipole_eV": {"r²SCAN": [2.8, 11.2, 5.7, -1.1, 1.4, -1.0], "HSE06": [3.1, 11.0, 5.7, -0.9, 1.3, -0.8], "PBEsol": [2.6, 10.6, 4.7, -1.2, 1.2, -1.0]}, "migration_volume_Å3": {"r²SCAN": 4.1, "HSE06": 4.1, "PBEsol": 3.9}, "slopes_of_the_barrier": {"meV_per_%_of_biaxial_strain": {"(0 0 1)": {"r²SCAN": -113, "HSE06": -114, "PBEsol": -107}}, "meV_per_%_of_strain_under_uniaxial_stress": {"[1 0 0]": {"r²SCAN": 12, "HSE06": 10, "PBEsol": 12}, "[0 1 0]": {"r²SCAN": -79, "HSE06": -76, "PBEsol": -75}, "[1 1 0]": {"r²SCAN": -53, "HSE06": -53, "PBEsol": -50}}}, "classical_rates_with_an_assumed_prefactor_of_1e13_per_s": {"at_400_°C": {"log10_of_hops_per_s": {"r²SCAN": -1.0, "HSE06": -1.1, "PBEsol": -0.1}, "factor_at_1_GPa_of_pressure": {"r²SCAN": 0.64, "HSE06": 0.64, "PBEsol": 0.66}, "range_of_the_methods_in_decades": 1.0}, "at_1000_°C": {"log10_of_hops_per_s": {"r²SCAN": 5.6, "HSE06": 5.5, "PBEsol": 6.1}, "factor_at_1_GPa_of_pressure": {"r²SCAN": 0.79, "HSE06": 0.79, "PBEsol": 0.8}, "range_of_the_methods_in_decades": 0.5}}}, "agreement_of_the_methods": "Each of the defect's volumes and slopes has 3 methods. Of the 9 that aren't close to zero, they agree on every sign, and their range is a median 5% of the largest size.", "series_in_r²SCAN": {"hydrostatic_pressure": {"volume_change_%": [-1.5, 0.0, 1.5], "pressure_GPa": [3.96, 0.0, -3.71], "lowest_form": {"mean_distance_from_Cu_to_its_6_nearest_O_Å": [2.051, 2.06, 2.069]}, "saddle": {"mean_distance_from_Cu_to_its_4_nearest_O_Å": [1.98, 1.988, 1.997]}, "barrier_eV": [1.97, 1.873, 1.774]}, "biaxial_strain_on_(0 0 1)": {"strain_%": [-2.0, -1.0, 0.0, 1.0, 2.0], "stress_GPa": [-12.97, -6.27, 0.0, 5.85, 11.31], "volume_change_per_unit_strain": 1.53, "lowest_form": {"mean_distance_from_Cu_to_its_6_nearest_O_Å": [2.04, 2.05, 2.06, 2.071, 2.081]}, "saddle": {"mean_distance_from_Cu_to_its_4_nearest_O_Å": [1.971, 1.98, 1.988, 1.996, 2.005]}, "barrier_eV": [2.1, 1.986, 1.873, 1.76, 1.644]}, "uniaxial_stress_along_[1 0 0]_unless_another_is_named": {"strain_%": [-1.0, 0.0, 1.0], "stress_GPa": [-4.31, 0.0, 4.23], "volume_change_per_unit_strain": 0.54, "lowest_form": {"mean_distance_from_Cu_to_its_6_nearest_O_Å": [2.056, 2.06, 2.064]}, "saddle": {"direction": ["[1 0 0]", null, "[0 1 0]"], "mean_distance_from_Cu_to_its_4_nearest_O_Å": [1.987, 1.988, 1.996]}, "barrier_eV": [1.856, 1.873, 1.791]}}, "run_times": ["r²SCAN relaxation and search for lower states of the perfect supercell, in the DFT code (190 atoms): 118 s on 8 vCPUs (AMD EPYC).", "r²SCAN relaxation and search for lower states, in the DFT code (191 atoms): 187 s on 8 vCPUs (AMD EPYC).", "r²SCAN relaxations and searches for lower states under strain of the perfect supercell, in the DFT code, 4 runs (190 atoms): 194 to 291 s each on 8 vCPUs (AMD EPYC).", "r²SCAN relaxations and searches for lower states under strain, in the DFT code (191 atoms): 1,008 s on 8 vCPUs (AMD EPYC).", "r²SCAN saddle search and search for lower states, in the DFT code (191 atoms): 496 s on 8 vCPUs (AMD EPYC).", "r²SCAN saddle searches and searches for lower states under strain, in the DFT code (191 atoms): 924 s on 8 vCPUs (AMD EPYC).", "HSE06 relaxation and search for lower states of the perfect supercell, in the DFT code (190 atoms): 35 s on one H200.", "HSE06 relaxation and search for lower states, in the DFT code (191 atoms): 27 s on one H200.", "HSE06 saddle search and search for lower states, in the DFT code (191 atoms): 29 s on one H200.", "PBEsol relaxation and search for lower states of the perfect supercell, in the DFT code (190 atoms): 55 s on 8 vCPUs (AMD EPYC).", "PBEsol relaxation and search for lower states, in the DFT code (191 atoms): 80 s on 8 vCPUs (AMD EPYC).", "PBEsol saddle search and search for lower states, in the DFT code (191 atoms): 89 s on 8 vCPUs (AMD EPYC)."]}